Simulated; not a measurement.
{"formula": "Mg5AgIn", "space_group": "P4/mmm", "property": "optical response and colour of a metal", "method": {"name": "r²SCAN", "program": "dft", "known_error": "In our tests on 21 metals, its reflectance near 633 nm missed the measured one by 4 percentage points in the median, but by 19 to 28 in copper, TiN and AuAl₂, and in an earlier test by 38 in VN."}, "notes": ["The spectrum is that of independent particles, without local fields or spin–orbit coupling. The free electrons' damping isn't calculated, but taken as 0.1 eV. The transitions between bands are smeared by 0.1 eV, and their lifetimes, which would smooth peaks and dips, are left out.", "A reflectance is a flat surface's at normal incidence, and the colour is that of its mirror reflection in daylight. They and ε are means over polarisations. The film is free-standing and has that mean ε, and the sunlight is AM1.5G. The sphere is far smaller than the wavelength, and a value for a range is a mean over photon energy.", "The lowest plasmon is taken as the first energy at which ε₁ rises through zero with an ε₂ under 2, or under 5 if that zero is sharp. The strongest peak of energy loss can lie far higher. Over 8 eV ε₁ often grazes zero, so the plasmon can be many eV wide, and another zero could have counted. Its energy hasn't been tested against measurement."], "structure": {"cell": {"a": 4.569, "c": 7.527}, "sites": [["Mg", "1a", 0, 0, 0], ["Mg", "4i", 0, 0.5, 0.2874], ["Ag", "1d", 0.5, 0.5, 0.5], ["In", "1c", 0.5, 0.5, 0]], "relaxed_in": "r²SCAN", "starting_structure": "a calculated one from the Alexandria database"}, "values": {"unscreened_plasma_energy_of_free_electrons_eV": 7.22, "polarisation_of_plasmon_and_onset": "none, as they are those of the mean ε", "lowest_plasmon_eV": 10.44, "interband_onset_eV": null, "reflectance_percent": {"450 nm": 82, "550 nm": 82, "633 nm": 83, "650 nm": 83}, "permittivity_at_633_nm": {"ε1": -27, "ε2": 16}, "interband_ε2": {"0.5 eV": 58, "0.75 eV": 65, "1 eV": 35, "1.25 eV": 32, "1.5 eV": 34, "2 eV": 14, "3 eV": 5.1, "5 eV": 1.0}, "plasmonic_quality_−ε1/ε2_at_633_nm": 1.7, "colour_CIELAB": {"L*": 93, "a*": 1, "b*": 0, "C*": 1}, "sunlight_absorbed_by_an_opaque_piece_percent": 17, "daylight_through_a_10_nm_film_percent": 22, "width_of_hyperbolic_range_eV": 0.0, "absorption_of_a_small_sphere_in_water_um2_per_um3": {"400 to 700 nm": 8.6, "700 to 1350 nm": 2.3}, "mean_interband_ε2_from_800_to_2500_nm": 43}, "ground_state": {"method": "r²SCAN", "program": "dft", "energy_above_hull_meV_per_atom": 73, "magnetic_order": "none"}, "notes_on_the_results": {"notes": ["With the transitions between bands, the lowest plasmon lies at 10.44 eV, where the mean ε₁ rises through zero and ε₂, with the free electrons' part, is 0.30.", "The mean ε₂ of the transitions between bands is already over 1 at 0.3 eV, the lowest energy that is looked at, so no onset is given. A clear window, in which it stays under 1 just above the plasmon, is looked for only where the plasmon lies under 5 eV.", "At 633 nm, depending on the polarisation, it reflects 82% across c and 85% along c, a contrast of 2 points by the unrounded values.", "The absorption of a small sphere of it in water has no strong, clear peak between 0.5 and 5 eV, but rises to 451 μm² per μm³ by 5 eV. The sphere's plasmon needs ε₁ near −3.5 and a small ε₂."]}, "run_times": {"this_property": ["r²SCAN single point with independent-particle optics (7 atoms, 384 k-points, 192-point k-mesh for the optics, 88 bands, k·p interpolation between the k-points): 61 s on 4 vCPUs (AMD EPYC)."]}}